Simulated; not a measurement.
{"material": "amorphous Hf₀.₉Si₀.₁O₂ on InP", "family": "amorphous insulators on silicon, germanium and other cubic channels", "design": {"channel": "InP", "host": "Hf", "guest": "Si", "share": 0.1, "nitrogen": 0}, "what": "one cell of amorphous Hf₀.₉Si₀.₁O₂", "formula": "Hf30O66Si3", "method": "Quenched from the melt with the learned potential PET-MAD, which also gave the vibrations, and relaxed with its cell in r²SCAN (our DFT code). The gap with vibrations is from one snapshot, so its difference from the gap at rest is noisy. A gap is at Γ. It passes over one filled level for every 20 anions, and up to as many empty ones that are spread over fewer than ten atoms. The optical permittivity is from r²SCAN in VASP.", "check_against_measurements": {"summary": "This method failed its check, against internal photoemission from one group on 12 channels and photoemission from seven groups on silicon. Between channels, a change in the insulator's conduction edge over the channel's valence edge was 0.68 eV off (root mean square), where 0.5 was allowed and predicting no change gives 0.70. A change of insulator was 0.69 eV off for electrons, against 0.64, and 0.87 for holes, against 0.92. Without silica, both were about twice as far off as predicting no change. Against internal photoemission, the conduction edges of insulators other than silica lay 0.5 eV too low on silicon, on average, and 0.5 eV too high on germanium. Barriers for holes were 0.7 eV too high on average, and Al₂O₃'s and HfO₂'s on silicon 0.9 to 2.3 eV too high. Nine of the alloy channels weren't compared, SiGe among them. The channel's gap, which the barrier for electrons subtracts, is unchecked, as are the density, the permittivity and the bonds.", "properties": {}}, "caveats": ["By our own rule, a cell is partly crystallised if its cations' strongest Bragg peak is over half a perfect crystal's. Glassy ones have 0.15 to 0.4 of it, and some lie between.", "The hybrid's gaps of these glasses can miss those of real films by about 2 eV either way. Silica's is 9.9 eV against a measured 8.9 (Afanas'ev and Stesmans, 2000)."], "quench_ps": 13.8, "partly_crystallised": false, "density_g_cm3": 8.449, "optical_permittivity_zz": 3.996, "gap_ev": {"r2scan": 4.691, "hse06": 5.808, "dielectric_dependent_pbe0": 6.571, "dielectric_dependent_pbe0_with_vibrations": 6.356}, "cations": {"Hf": {"anions_around": 6.5, "median_bond_angstrom": 2.111}, "Si": {"anions_around": 4.0, "median_bond_angstrom": 1.632}}, "largest_force_left_ev_angstrom": 0.061, "structure_from_learned_potential": {"lattice_angstrom": [[10.867, 0.0, 0.0], [0.0, 10.867, 0.0], [0.0, 0.0, 10.867]], "sites_fractional": [["O", 0.6539, 0.422, 0.6425], ["O", 0.8024, 0.8141, 0.2938], ["O", 0.7592, 0.7413, 0.0734], ["Hf", 0.0237, 0.7367, 0.7171], ["Hf", 0.8497, 0.8988, 0.1414], ["O", 0.1709, 0.0526, 0.2724], ["Hf", 0.7394, 0.0209, 0.6612], ["Hf", 0.8235, 0.1907, 0.2907], ["O", 0.453, 0.7129, 0.9001], ["O", 0.3301, 0.9355, 0.5186], ["Hf", 0.1277, 0.8153, 0.9863], ["O", 0.1378, 0.0702, 0.5017], ["O", 0.2368, 0.3962, 0.8966], ["Hf", 0.3438, 0.0274, 0.9827], ["O", 0.4429, 0.3287, 0.808], ["O", 0.1312, 0.0134, 0.0012], ["O", 0.7347, 0.9543, 0.0008], ["Si", 0.3402, 0.7579, 0.8216], ["O", 0.5065, 0.951, 0.0782], ["O", 0.9203, 0.0652, 0.1456], ["Hf", 0.3542, 0.4371, 0.3654], ["Hf", 0.3298, 0.1091, 0.4207], ["O", 0.275, 0.1146, 0.821], ["O", 0.424, 0.998, 0.2995], ["O", 0.156, 0.6886, 0.5828], ["O", 0.4132, 0.3922, 0.1854], ["O", 0.0449, 0.8912, 0.8262], ["O", 0.5558, 0.5399, 0.3073], ["Hf", 0.6734, 0.6793, 0.2492], ["O", 0.7348, 0.6371, 0.4292], ["Hf", 0.5989, 0.9739, 0.4035], ["O", 0.1517, 0.6328, 0.083], ["Hf", 0.6083, 0.4044, 0.1887], ["O", 0.7586, 0.9254, 0.5005], ["Hf", 0.6307, 0.3319, 0.8154], ["Hf", 0.284, 0.2912, 0.7115], ["Hf", 0.4032, 0.9902, 0.6917], ["O", 0.6031, 0.6861, 0.6404], ["O", 0.2839, 0.8941, 0.8533], ["Hf", 0.3076, 0.7513, 0.5084], ["O", 0.5596, 0.9788, 0.5951], ["O", 0.5248, 0.1472, 0.4289], ["Hf", 0.6293, 0.2706, 0.5197], ["Hf", 0.824, 0.589, 0.9787], ["Hf", 0.5891, 0.5566, 0.5136], ["Hf", 0.9852, 0.1822, 0.5564], ["O", 0.9565, 0.09, 0.3807], ["O", 0.0109, 0.8114, 0.1307], ["O", 0.7925, 0.1735, 0.5013], ["O", 0.7777, 0.4266, 0.8916], ["O", 0.2484, 0.4159, 0.5802], ["O", 0.5015, 0.9689, 0.852], ["O", 0.9735, 0.6816, 0.9061], ["O", 0.8467, 0.6808, 0.6575], ["O", 0.9897, 0.6305, 0.4004], ["O", 0.6985, 0.6643, 0.8609], ["Hf", 0.597, 0.8166, 0.9613], ["Hf", 0.1105, 0.5288, 0.9108], ["O", 0.9769, 0.8569, 0.5925], ["O", 0.3623, 0.1599, 0.606], ["Hf", 0.8655, 0.3009, 0.0076], ["O", 0.9142, 0.0883, 0.7083], ["O", 0.0077, 0.2034, 0.9479], ["O", 0.7284, 0.1956, 0.9145], ["O", 0.2816, 0.2732, 0.3657], ["O", 0.4915, 0.3881, 0.4794], ["O", 0.7223, 0.8678, 0.7637], ["O", 0.2743, 0.7627, 0.3171], ["O", 0.9692, 0.4608, 0.0072], ["O", 0.283, 0.8662, 0.0836], ["O", 0.7239, 0.2528, 0.1333], ["O", 0.7003, 0.3267, 0.346], ["O", 0.6431, 0.1848, 0.6915], ["O", 0.0545, 0.5324, 0.726], ["O", 0.7439, 0.5234, 0.1451], ["O", 0.6994, 0.0461, 0.2484], ["O", 0.5624, 0.3955, 0.0018], ["Hf", 0.3837, 0.3316, 0.0036], ["Hf", 0.0743, 0.081, 0.8251], ["O", 0.0453, 0.8588, 0.3646], ["O", 0.2623, 0.1972, 0.0697], ["O", 0.1933, 0.5347, 0.3589], ["O", 0.3788, 0.7845, 0.6813], ["Hf", 0.0918, 0.1518, 0.1286], ["O", 0.5514, 0.8035, 0.3476], ["Hf", 0.1119, 0.6874, 0.2662], ["Hf", 0.6389, 0.0994, 0.0534], ["Si", 0.0784, 0.0021, 0.3795], ["Hf", 0.8771, 0.7713, 0.465], ["O", 0.5364, 0.7244, 0.1228], ["O", 0.9597, 0.2821, 0.1854], ["O", 0.4113, 0.6065, 0.4843], ["O", 0.9905, 0.3546, 0.5059], ["Hf", 0.4149, 0.838, 0.2106], ["O", 0.2093, 0.6849, 0.8459], ["O", 0.4768, 0.1692, 0.002], ["Si", 0.7178, 0.7225, 0.7231], ["Hf", 0.0937, 0.5027, 0.5329], ["O", 0.107, 0.2224, 0.7]]}, "structure_after_r2scan": {"lattice_angstrom": [[10.852, -0.023, 0.064], [-0.023, 11.027, 0.046], [0.064, 0.046, 10.667]], "sites_fractional": [["O", 0.6519, 0.4174, 0.6425], ["O", 0.7946, 0.8177, 0.295], ["O", 0.7649, 0.7431, 0.0701], ["Hf", 0.0271, 0.7394, 0.7158], ["Hf", 0.8511, 0.8995, 0.1411], ["O", 0.1713, 0.0497, 0.2758], ["Hf", 0.7351, 0.0187, 0.6672], ["Hf", 0.8228, 0.1899, 0.294], ["O", 0.4567, 0.7228, 0.9001], ["O", 0.3326, 0.9378, 0.5144], ["Hf", 0.1294, 0.818, 0.986], ["O", 0.1352, 0.0667, 0.5088], ["O", 0.2373, 0.3987, 0.899], ["Hf", 0.347, 0.0297, 0.9827], ["O", 0.4421, 0.3254, 0.8067], ["O", 0.1325, 0.0138, 0.002], ["O", 0.7389, 0.958, 0.9984], ["Si", 0.3438, 0.7632, 0.8195], ["O", 0.5106, 0.9493, 0.0743], ["O", 0.9207, 0.0648, 0.1461], ["Hf", 0.3459, 0.4324, 0.3721], ["Hf", 0.3283, 0.1074, 0.4139], ["O", 0.2756, 0.1152, 0.8189], ["O", 0.4246, 0.9983, 0.2918], ["O", 0.1608, 0.6929, 0.5786], ["O", 0.413, 0.3905, 0.1881], ["O", 0.048, 0.8915, 0.8259], ["O", 0.5563, 0.5401, 0.3073], ["Hf", 0.6726, 0.6788, 0.2472], ["O", 0.7331, 0.6371, 0.4289], ["Hf", 0.5956, 0.9714, 0.4042], ["O", 0.152, 0.6355, 0.0837], ["Hf", 0.608, 0.4038, 0.1917], ["O", 0.757, 0.9256, 0.5049], ["Hf", 0.6321, 0.3305, 0.8176], ["Hf", 0.2838, 0.2917, 0.7084], ["Hf", 0.3984, 0.9953, 0.6904], ["O", 0.6012, 0.679, 0.6395], ["O", 0.2871, 0.8983, 0.8478], ["Hf", 0.3159, 0.7514, 0.5069], ["O", 0.5596, 0.9829, 0.5953], ["O", 0.5242, 0.1446, 0.4226], ["Hf", 0.6237, 0.2659, 0.5204], ["Hf", 0.8253, 0.5872, 0.9773], ["Hf", 0.5875, 0.5505, 0.5123], ["Hf", 0.9835, 0.1835, 0.558], ["O", 0.9566, 0.0892, 0.3834], ["O", 0.0114, 0.8129, 0.1314], ["O", 0.7905, 0.1732, 0.5017], ["O", 0.781, 0.425, 0.8896], ["O", 0.2457, 0.4142, 0.5724], ["O", 0.504, 0.9786, 0.8477], ["O", 0.9759, 0.6813, 0.9058], ["O", 0.8463, 0.6827, 0.6575], ["O", 0.9867, 0.632, 0.4047], ["O", 0.6967, 0.6558, 0.8618], ["Hf", 0.6034, 0.8213, 0.9561], ["Hf", 0.1145, 0.5324, 0.9137], ["O", 0.9747, 0.8572, 0.5933], ["O", 0.3616, 0.1633, 0.6009], ["Hf", 0.8689, 0.3015, 0.0076], ["O", 0.9126, 0.0857, 0.7106], ["O", 0.0105, 0.2034, 0.9482], ["O", 0.7335, 0.1963, 0.9153], ["O", 0.2748, 0.2699, 0.3627], ["O", 0.4883, 0.3835, 0.4792], ["O", 0.7119, 0.8593, 0.7677], ["O", 0.2737, 0.7623, 0.3157], ["O", 0.9711, 0.4615, 0.0074], ["O", 0.2853, 0.8673, 0.0805], ["O", 0.7245, 0.2536, 0.1358], ["O", 0.7011, 0.3286, 0.3498], ["O", 0.6418, 0.1827, 0.6946], ["O", 0.0573, 0.5362, 0.725], ["O", 0.742, 0.5248, 0.1444], ["O", 0.7, 0.046, 0.249], ["O", 0.5637, 0.3933, 0.001], ["Hf", 0.3842, 0.3297, 0.005], ["Hf", 0.0744, 0.0806, 0.8247], ["O", 0.04, 0.8598, 0.364], ["O", 0.2639, 0.1945, 0.0695], ["O", 0.1895, 0.5345, 0.3555], ["O", 0.3865, 0.7889, 0.6779], ["Hf", 0.0919, 0.1504, 0.1304], ["O", 0.5439, 0.8021, 0.3535], ["Hf", 0.1116, 0.6881, 0.2682], ["Hf", 0.6415, 0.0996, 0.0555], ["Si", 0.0762, 0.9997, 0.3853], ["Hf", 0.8722, 0.7724, 0.4663], ["O", 0.5396, 0.7269, 0.1223], ["O", 0.9612, 0.2797, 0.1879], ["O", 0.4089, 0.6006, 0.4879], ["O", 0.9897, 0.3549, 0.5076], ["Hf", 0.4162, 0.8376, 0.2085], ["O", 0.2136, 0.6895, 0.8453], ["O", 0.48, 0.1698, 0.0064], ["Si", 0.7144, 0.7161, 0.723], ["Hf", 0.0883, 0.5043, 0.5319], ["O", 0.1068, 0.2232, 0.7004]]}, "run_times": ["r²SCAN and HSE06 on the channel's crystal in our DFT code (8 atoms): 28 s on 16 vCPUs (AMD EPYC).", "melt, quench and vibrations of the glass with PET-MAD, 6 runs (99 atoms): 1,576 to 2,757 s each on 4 vCPUs (AMD EPYC).", "r²SCAN relaxation of the glass in our DFT code, 6 runs (99 atoms): 158 to 299 s each on 16 vCPUs (AMD EPYC, Intel Xeon).", "levels of the glass in our DFT code, once with HSE06 and twice with dielectric-dependent PBE0, 6 runs (99 atoms): 419 to 753 s each on 16 vCPUs (AMD EPYC, Intel Xeon).", "melt and quench of the insulator on the channel with PET-MAD, 10 runs (241 atoms): 789 to 1,068 s each on 16 vCPUs (AMD EPYC, Intel Xeon).", "r²SCAN relaxation of the stack in our DFT code, 10 runs (241 atoms): 368 to 852 s each on 16 vCPUs (AMD EPYC, Intel Xeon)."]}